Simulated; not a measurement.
{"formula": "CsVO3", "space_group": "Pbcm", "property": "relaxed structure and ground state", "method": {"name": "r²SCAN", "program": "VASP 6.6.1", "in_general": "The crystal is relaxed with density functional theory in VASP, a plane-wave PAW code, using r²SCAN, a meta-GGA functional, with spin. DFT starts from a learned potential's guess (PET-MAD or PET-OMat) where that lies near the starting structure, and from the starting structure too where the guess goes far. A few collinear magnetic orders are tried wherever a moment survives, and the relaxation keeps the starting symmetry unless such an order lowers it. All this is at 0 K, for perfectly ordered crystals, without zero-point energy, spin–orbit coupling, a Hubbard U or long-range dispersion forces. VASP gives the energies, forces and stresses, and our own optimiser moves the atoms and the cell, with the stress corrected for the finite cutoff."}, "values": {"volume_Å3_per_atom": 19.41, "density_g_per_cm3": 3.97, "formation_energy_eV_per_atom": -2.567, "cohesive_energy_eV_per_atom": 5.32, "band_gap_eV": 3.48, "least_direct_gap_eV": 3.49, "magnetic_order": "none"}, "structure": {"cell": {"a": 5.462, "b": 12.293, "c": 5.782}, "sites": [["Cs", "4d", 0.0862, 0.098, 0.25], ["V", "4d", 0.4481, 0.828, 0.25], ["O", "4c", 0.4601, 0.25, 0], ["O", "4d", 0.1503, 0.8471, 0.25], ["O", "4d", 0.4114, 0.4453, 0.25]], "relaxed_in": "r²SCAN", "starting_structure": "a measured one from the Crystallography Open Database", "before_relaxation": {"space_group": "Pbcm", "cell": {"a": 5.393, "b": 12.249, "c": 5.786}, "sites": [["Cs", "4d", 0.0817, 0.099, 0.25], ["V", "4d", 0.4511, 0.8277, 0.25], ["O", "4c", 0.4545, 0.25, 0], ["O", "4d", 0.1512, 0.8459, 0.25], ["O", "4d", 0.4099, 0.4467, 0.25]]}}, "measured": ["Measured at an unlisted temperature: a = 5.393 Å, b = 12.249 Å and c = 5.786 Å (Hawthorne and Calvo, Journal of Solid State Chemistry 22, 157, 1977; COD 1527493). The relaxed volume is 1.6% larger. In the measured cell, the relaxed fractional coordinates put every atom within 0.03 Å of its measured place."], "notes_on_the_results": {"notes": ["Relaxed CsVO₃: space group Pbcm, 20 atoms in the primitive cell, 19.41 Å³ per atom, 3.97 g/cm³", "Neighbours: Cs has 10 O at 3.10 to 3.43 Å. V has 4 O (1 at 1.63, 1 at 1.64 and 2 at 1.81 Å) [VO₄ tetrahedron, uneven bonds]. O1 has 2 V at 1.81 Å (148° apart) and 2 Cs at 3.12 Å. O2 has 1 V at 1.64 Å and 4 Cs (1 at 3.10, 2 at 3.24 and 1 at 3.32 Å). O3 has 1 V at 1.63 Å and 4 Cs (1 at 3.30, 1 at 3.32 and 2 at 3.43 Å). The shortest V–V distance is 3.47 Å, Cs–V 3.80 Å and Cs–Cs 3.88 Å.", "Formation energy: −2.567 eV per atom, from bcc Cs (space group Im-3m), bcc V (space group Im-3m) and O₂ molecules.", "Magnetism: no moments survive from a start with parallel spins.", "Band gap (r²SCAN): 3.48 eV, indirect, from a point near k = (0.5, 0, 0.36) to the zone-boundary point k = (0.5, 0, 0). The least direct gap is 3.49 eV, at the zone-boundary point k = (0.5, 0, 0). Here k is in the reciprocal axes of the conventional cell."]}, "run_times": {"this_calculation": ["VASP, r²SCAN single point (20 atoms, 18 k-points, spin-polarised, light settings): 16 min on 4 vCPUs (AMD EPYC).", "VASP, r²SCAN single point (20 atoms, 60 k-points): 3.2 min on 16 vCPUs (AMD EPYC).", "The learned potential PET-OMat, finite-difference Hessian to precondition DFT's relaxation (20 atoms): 12 s on 4 vCPUs (AMD EPYC).", "VASP, r²SCAN relaxation (20 atoms, 18 k-points, 5 steps): 37 min on 16 vCPUs (Intel Xeon).", "VASP, r²SCAN single point with band energies (20 atoms, 24 k-points, bands at 69 k-points): 14 min on 16 vCPUs (AMD EPYC).", "Together these used 15 vCPU-hours."]}}